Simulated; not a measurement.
{"formula": "Cs2Ac2ZrSe6", "space_group": "C2/m", "property": "point defect", "of": {"defect": "Cr on Zr's site"}, "method": {"name": "HSE06 supercell at one k-point, with the atoms held where r²SCAN+rVV10 left them after a search in PBEsol, and corrected for its size", "program": "VASP 6.6.1, with our DFT code for the band gap and the permittivities, and pydefect 0.10.1 for the correction", "known_error": "Twelve levels of V to Ni in five semiconductors, none an oxide or halide, lay 0.2 eV too near the valence band on average and up to 0.75."}, "notes": ["Charges from +3 to −2 were calculated, in a supercell of 55 atoms whose images lie 12.9 Å apart. There, at one mean-value k-point, away from Γ, VASP relaxed 40 defect structures with PBEsol, and then, with r²SCAN+rVV10, the best at each charge that the defect held. A relaxation stops, often at its first step in the second functional, once it is predicted to gain under 4 meV more in the first or 8 meV in the second, and that gain is counted. One that runs out of steps may have up to 50 meV left. The size correction (after Kumagai and Oba) uses a static permittivity of 6.8 to 16.9 by axis.", "Only the nearest neighbours are listed, so longer bonds may be left out.", "The remaining notes are on the crystal's structure and ground state.", "The gap in r²SCAN+rVV10 is typically 20 to 30% too narrow, by our tests.", "With spin–orbit coupling a gap in r²SCAN+rVV10 is usually too narrow, so it needn't be nearer the real one than the gap without."], "caution": "Some of these results are doubtful; see the notes after them.", "values": {"host_band_gap_eV": 2.68, "stable_charges": [1, -1, -2], "transition_levels": [{"charges": "+1/-1", "above_valence_band_eV": 0.74, "below_conduction_band_eV": 1.94}, {"charges": "-1/-2", "above_valence_band_eV": 2.28, "below_conduction_band_eV": 0.41}]}, "structure": {"cell": {"a": 7.598, "b": 12.943, "c": 8.81, "beta": 107.26}, "sites": [["Cs", "4g", 0, 0.174, 0], ["Ac", "4h", 0, 0.334, 0.5], ["Zr", "2c", 0, 0, 0.5], ["Se", "4i", 0.2288, 0, 0.3124], ["Se", "8j", 0.2149, 0.149, 0.6884]], "relaxed_in": "r²SCAN+rVV10", "starting_structure": "a calculated one from the Alexandria database"}, "ground_state": {"method": "r²SCAN+rVV10", "program": "our DFT code", "energy_above_hull_meV_per_atom": 68, "magnetic_order": "none"}, "notes_on_the_results": {"notes": ["VASP then ran HSE06 on six of the defect's structures and on the perfect cell, with the atoms held. Those are the states that were stable in r²SCAN or might become so, with any other spin that lay lowest in PBEsol but that neither of the two could hold, and the hybrid hasn't tested any other charge. The valence-band top is the perfect cell's highest level, moved by r²SCAN's step from its k-point to the true top, and the gap of 2.7 eV is HSE06's by our DFT code. These values leave out spin–orbit coupling, which narrows the ground state's gap by 0.14 eV.", "As the Fermi level rises through the gap, the defect's charge goes from +1 to −1, then −2. (+1/−1) lies 0.74 eV above the valence-band top and 1.94 eV below the conduction-band bottom. It takes more than one electron at once (negative U), and there the charge 0 lies 0.45 eV higher. (−1/−2) lies 2.28 eV above the valence-band top and 0.41 eV below the conduction-band bottom.", "Counting from the valence-band top, the study from r²SCAN+rVV10's energies, in the same gap, has (+2/+1) at 0.06 eV; (+1/−1) at 0.59 eV; (−1/−2) at 2.53 eV.", "At a charge of +1, with three unpaired electrons and 92% of the atoms' spin on one Cr, it has 6 Se at 2.52 to 2.64 Å, where Zr had 6 Se at 2.74 Å, and lies 0.4 Å off the site, and 2 Se atoms have moved 0.7 to 0.8 Å towards the defect's site, and two Se have formed a bond of 2.42 Å. At a charge of −1, with three unpaired electrons and 91% of the atoms' spin on one Cr, it has 6 Se at 2.63 to 2.69 Å, where Zr had 6 Se at 2.74 Å. At a charge of −2, with four unpaired electrons and 97% of the atoms' spin on one Cr, it has 6 Se at 2.65 to 2.94 Å, where Zr had 6 Se at 2.74 Å.", "At a charge of 0 at least one starting structure didn't settle, or rearranged the whole cell, and is left out. Where Cr has a partly filled d or f shell, its levels are less sure, since its structures and spins come from semilocal functionals, and a hybrid too can misplace such a shell.", "HSE06 often makes so wide a gap too narrow, by a few tenths of an eV or, in the widest, by over 2 eV, so levels may lie further from one edge or both than is given, and one just inside the true gap may be missed."]}, "run_times": {"this_property": ["Our DFT code, r²SCAN single point, 2 runs (11 atoms): 26 s (3×3×3 k-mesh) and 26 s (100 k-points) on 4 vCPUs.", "Our DFT code, r²SCAN single point with band energies (11 atoms, 3×3×3 k-mesh, bands at 77 k-points): 9 s on 16 vCPUs (AMD EPYC).", "Our DFT code, r²SCAN single point with band energies, 2 runs (11 atoms): 16 s (3×3×3 k-mesh, bands at 10 k-points) and 47 s (48 k-points, bands at 4 k-points) on 4 vCPUs.", "Our DFT code, HSE06 single point with band energies (11 atoms, 3×3×3 k-mesh, bands at 3 k-points): 99 s on 32 vCPUs (AMD EPYC).", "Our DFT code, r²SCAN DFPT Γ-point phonons, permittivity and Born charges with their ground state (11 atoms, 45 k-points, 144-point k-mesh for the field's response in a reduced basis): 19 min on 16 vCPUs (Intel Xeon).", "pydefect, finite-size charge corrections, 41 runs: 2 to 4 s each on 4 vCPUs, summing to 97 s.", "Its runs, timed or not, include those on the perfect crystal, and the semilocal search for the defect's structures."]}}